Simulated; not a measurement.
{"material": "amorphous SiO₂/largely crystalline HfO₂ with an oxide layer of 75% Ge and 25% Sc", "family": "dipole layers between amorphous silica and largely crystalline hafnia", "design": {"dopant": "Ge", "codopant": "Sc", "share": 25}, "added_cations_1e14_per_cm2": {"Ge": 5.44, "Sc": 1.81}, "method": "Learned potentials made this structure. NEP89 quenched the two films, and PET-MAD relaxed them, and then, with every mass set to 25 u, melted the middle of the stack at 5000 K, held it at 3200 K for 4.5 ps, cooled it to 1400 K in 9 ps and then to 100 K, and relaxed it. r²SCAN at 500 eV (PAW, Γ point, dipole correction) then relaxed it for up to 12 steps, towards 0.12 eV/Å. Atoms tagged 0 stayed where the potentials put them, and those tagged 2 moved as one body. The undoped stacks' and crystalline oxides' values were calculated beforehand in the DFT code, with the same PAW files. A threshold shift is the vacuum step of a blank, which is the same stack with a layer of HfO₂, less this stack's.", "check_against_measurements": "This method missed its check: for six elements, differences between mean shifts were 0.32 V off, where 0.25 was allowed and predicting no change gives 0.44. That supports a large change's direction, and not its size. The other quantities are unchecked. No measured shift was compared for Ge. Measured with Sc alone, in other stacks: −0.05 V for a whole film of its oxide, with fixed charge taken out (Adachi et al., ECS Transactions 11(4), 157, 2007).", "limits": "There is no silicon channel, gate metal or fixed charge, and the layer was put at the interface by hand. The potentials have no explicit long-range electrostatics. PET-MAD's energies favour large dipoles more than r²SCAN's do, so it probably exaggerates differences between layers. The slab's free faces can set its gap. The melt's height is fixed by an assumed volume for each oxide, which the added thickness mostly repeats.", "note": "This is one small glass. Its step scatters from glass to glass by 0.6 to 1.2 V, depending on the layer, so only the mean of many is a prediction. A state's shares are as the DFT code divides it among the atoms, and another division would give other shares.", "zero_of_the_shifts": "The blank only adds HfO₂ to HfO₂, which should shift nothing, yet its vacuum step lies 0.26 ± 0.05 V from that of the stack with no layer, for an unknown cause. So the zero of these shifts is unsure by about that much, and those from the blank were mostly more negative than the measured ones. This layer's mean shift is negative from the blank and positive from the stack with no layer, so the calculation doesn't show which way it moves a threshold.", "threshold_shift_of_all_cells_V": {"mean": -0.176, "standard_error": 0.079, "cells": 125, "mean_from_the_stack_with_no_layer": 0.093}, "r2SCAN": {"vacuum_step_hafnia_less_silica_eV": -0.514, "slab_gap_eV": 3.919, "highest_filled_state_shares": {"Si": 0.0, "O": 0.95, "Hf": 0.04, "Ge": 0.0, "Sc": 0.0}, "lowest_empty_state_shares": {"Si": 0.03, "O": 0.48, "Hf": 0.08, "Ge": 0.13, "Sc": 0.29}, "threshold_shift_V": -1.281, "largest_force_left_eV_per_angstrom": 0.084, "dopants": {"Ge": {"effective_coordination_number": 4.18, "oxygen_bond_angstrom": 1.778, "share_of_its_oxygens_on_Si": 0.0, "share_of_its_oxygens_on_Hf": 0.95}, "Sc": {"effective_coordination_number": 4.13, "oxygen_bond_angstrom": 2.02, "share_of_its_oxygens_on_Si": 0.11, "share_of_its_oxygens_on_Hf": 1.0}}, "Si_O_Si_bridges": 46, "oxygens_on_one_Si": 4, "O_O_bonds": 0}, "structure_from_the_learned_potentials": {"cell_angstrom": [10.5, 10.5, 29.0], "elements": "Si O O Si O O Si O O O O O O O O O O O Si Si O Si O O O O Si Si O O Si O O Si Si O Si O Si Si O O O O Si Si O O O O O O O Si Si O O O Si Si Si O O Si O O O Si O O O Si O O O O Hf O O O O Hf O O O O Hf O O O O O O Hf O Hf O O Hf O O O O Hf Hf Hf Hf Hf O Hf Hf Hf Hf O Hf Hf Hf O Hf O O O O Hf O Hf O O O O O O O O O O Hf O O Hf O Hf O O O Ge O Ge O O Sc Ge Ge O O O O Sc O O O O O Ge O O Ge", "tags": "00100110100011011001000010011011101100100111100001101101110010010111010111121121111211222212122221221222112121112122112211122111221212221122211211111111111111111111111", "positions_angstrom": [[9.808, 4.388, 6.033], [6.827, 3.411, 7.827], [10.044, 7.523, 11.569], [0.954, 9.727, 6.481], [6.502, 7.398, 5.485], [4.963, 6.55, 9.811], [3.005, 4.516, 9.207], [2.878, 5.903, 8.389], [8.295, 7.765, 9.753], [0.759, 0.532, 5.495], [5.803, 4.938, 6.037], [9.678, 7.114, 7.489], [7.654, 6.376, 11.765], [4.244, 1.528, 11.522], [9.866, 4.404, 7.648], [3.296, 8.442, 9.319], [9.898, 2.766, 9.946], [4.779, 7.23, 7.322], [6.358, 0.833, 6.469], [8.343, 0.136, 11.135], [8.28, 4.0, 5.639], [10.03, 7.358, 5.926], [0.396, 3.266, 5.541], [7.738, 0.859, 7.368], [6.523, 4.194, 10.338], [0.888, 8.255, 5.8], [6.811, 3.658, 6.231], [8.48, 7.684, 11.316], [5.181, 9.771, 10.611], [4.859, 0.7, 7.185], [10.495, 4.086, 9.138], [5.339, 5.433, 12.278], [7.497, 3.988, 12.861], [3.263, 0.778, 7.619], [5.844, 3.336, 9.102], [3.31, 4.878, 10.762], [3.914, 7.117, 8.665], [10.159, 9.804, 7.503], [5.555, 0.856, 10.782], [6.037, 6.415, 6.68], [4.265, 3.652, 8.646], [10.499, 2.073, 14.79], [5.839, 1.757, 9.487], [1.589, 3.775, 9.013], [4.285, 6.098, 11.248], [0.844, 1.93, 6.346], [7.196, 6.24, 7.839], [6.655, 10.052, 5.488], [10.175, 5.834, 5.359], [1.534, 1.775, 11.219], [10.313, 5.286, 10.26], [2.39, 1.992, 6.909], [2.679, 9.94, 11.361], [2.843, 0.967, 10.829], [7.415, 8.677, 5.882], [3.059, 2.224, 15.697], [10.282, 3.215, 12.483], [3.103, 0.95, 9.229], [9.21, 0.554, 8.015], [8.287, 7.394, 8.257], [10.484, 2.171, 11.343], [6.299, 2.237, 5.624], [8.869, 8.301, 5.238], [3.789, 8.894, 10.817], [10.222, 1.77, 7.545], [10.076, 5.539, 13.176], [6.991, 0.954, 11.554], [6.817, 4.974, 11.763], [7.6, 8.695, 7.524], [8.836, 0.24, 9.595], [2.43, 9.941, 7.149], [0.155, 6.031, 11.691], [5.626, 1.296, 15.308], [1.004, 8.846, 16.995], [1.397, 10.418, 14.738], [6.219, 9.043, 23.751], [6.215, 3.978, 18.325], [0.97, 8.319, 19.448], [2.721, 9.045, 23.753], [7.928, 2.84, 15.204], [7.862, 0.314, 14.398], [2.458, 9.437, 18.539], [5.247, 4.039, 15.277], [4.465, 6.64, 21.749], [0.924, 2.996, 17.517], [9.621, 0.262, 16.38], [4.464, 2.642, 23.325], [9.717, 6.604, 23.71], [0.967, 9.364, 21.94], [2.717, 3.791, 23.762], [6.121, 0.144, 20.023], [6.215, 1.349, 23.696], [4.649, 5.188, 18.108], [2.718, 10.48, 22.219], [0.96, 1.394, 21.74], [6.219, 10.48, 22.223], [4.463, 1.389, 21.739], [2.154, 7.473, 14.757], [9.719, 10.484, 22.226], [9.719, 9.047, 23.758], [9.868, 5.752, 20.144], [4.468, 9.362, 21.934], [7.968, 1.393, 21.743], [4.469, 7.896, 23.329], [9.87, 9.516, 18.289], [7.967, 1.612, 19.625], [0.965, 2.642, 23.33], [1.527, 5.736, 14.085], [6.212, 3.791, 23.752], [9.746, 0.131, 14.188], [8.036, 6.44, 19.442], [9.429, 3.73, 14.182], [7.97, 7.896, 23.33], [6.232, 5.457, 20.109], [6.216, 5.231, 22.229], [2.716, 5.231, 22.235], [4.512, 6.521, 19.499], [7.92, 10.299, 18.207], [0.968, 7.898, 23.335], [9.715, 1.352, 23.7], [2.839, 4.298, 13.728], [0.932, 0.579, 18.245], [2.557, 2.939, 19.873], [9.717, 5.234, 22.236], [7.971, 6.642, 21.748], [1.215, 1.283, 16.311], [6.374, 7.854, 19.19], [6.268, 2.804, 19.953], [7.968, 4.116, 21.943], [7.972, 9.365, 21.937], [2.599, 5.899, 20.08], [2.718, 6.603, 23.706], [5.733, 10.239, 17.166], [2.713, 1.349, 23.691], [0.967, 4.118, 21.948], [6.221, 6.6, 23.7], [7.524, 0.873, 16.332], [2.86, 0.218, 20.026], [4.463, 4.113, 21.938], [7.966, 2.645, 23.33], [9.715, 3.793, 23.762], [0.864, 1.991, 19.717], [9.651, 0.133, 20.054], [0.963, 6.645, 21.752], [0.805, 6.028, 18.011], [3.539, 3.879, 15.269], [10.044, 8.677, 14.447], [0.945, 6.543, 19.752], [8.106, 9.182, 11.811], [7.484, 2.312, 17.726], [4.227, 1.953, 19.83], [1.04, 4.66, 17.036], [1.109, 8.732, 15.252], [7.774, 5.14, 18.029], [3.916, 8.21, 18.627], [9.56, 2.776, 19.734], [0.109, 4.826, 15.489], [6.311, 2.849, 14.171], [9.64, 0.81, 11.941], [3.048, 0.113, 16.913], [4.711, 2.297, 17.862], [8.949, 7.844, 18.426], [3.894, 7.604, 11.795], [4.436, 1.137, 16.593], [2.562, 5.04, 16.176], [1.675, 6.189, 12.13], [6.316, 9.515, 18.695]]}, "structure_after_r2SCAN": {"cell_angstrom": [10.5, 10.5, 29.0], "elements": "Si O O Si O O Si O O O O O O O O O O O Si Si O Si O O O O Si Si O O Si O O Si Si O Si O Si Si O O O O Si Si O O O O O O O Si Si O O O Si Si Si O O Si O O O Si O O O Si O O O O Hf O O O O Hf O O O O Hf O O O O O O Hf O Hf O O Hf O O O O Hf Hf Hf Hf Hf O Hf Hf Hf Hf O Hf Hf Hf O Hf O O O O Hf O Hf O O O O O O O O O O Hf O O Hf O Hf O O O Ge O Ge O O Sc Ge Ge O O O O Sc O O O O O Ge O O Ge", "tags": "00100110100011011001000010011011101100100111100001101101110010010111010111121121111211222212122221221222112121112122112211122111221212221122211211111111111111111111111", "positions_angstrom": [[9.808, 4.388, 6.033], [6.827, 3.411, 7.827], [10.081, 7.543, 11.531], [0.954, 9.727, 6.481], [6.502, 7.398, 5.485], [4.938, 6.544, 9.825], [3.002, 4.512, 9.203], [2.878, 5.903, 8.389], [8.316, 7.793, 9.742], [0.759, 0.532, 5.495], [5.803, 4.938, 6.037], [9.678, 7.114, 7.489], [7.647, 6.406, 11.717], [4.209, 1.538, 11.501], [9.866, 4.404, 7.648], [3.281, 8.439, 9.31], [9.884, 2.795, 9.943], [4.779, 7.23, 7.322], [6.358, 0.833, 6.469], [8.342, 0.155, 11.122], [8.28, 4.0, 5.639], [10.03, 7.358, 5.926], [0.396, 3.266, 5.541], [7.738, 0.859, 7.368], [6.514, 4.205, 10.338], [0.888, 8.255, 5.8], [6.811, 3.658, 6.231], [8.512, 7.706, 11.307], [5.145, 9.781, 10.607], [4.859, 0.7, 7.185], [10.506, 4.096, 9.138], [5.314, 5.465, 12.282], [7.417, 4.086, 12.91], [3.263, 0.778, 7.619], [5.84, 3.338, 9.105], [3.291, 4.869, 10.764], [3.914, 7.117, 8.665], [10.159, 9.804, 7.503], [5.53, 0.862, 10.787], [6.037, 6.415, 6.68], [4.265, 3.652, 8.646], [10.3, 2.247, 14.807], [5.816, 1.765, 9.488], [1.594, 3.766, 8.988], [4.234, 6.111, 11.264], [0.844, 1.93, 6.346], [7.196, 6.24, 7.839], [6.655, 10.052, 5.488], [10.175, 5.834, 5.359], [1.497, 1.8, 11.223], [10.363, 5.309, 10.247], [2.39, 1.992, 6.909], [2.634, 9.954, 11.338], [2.805, 0.986, 10.824], [7.415, 8.677, 5.882], [2.839, 2.556, 15.802], [10.221, 3.294, 12.475], [3.075, 0.958, 9.221], [9.21, 0.554, 8.015], [8.287, 7.394, 8.257], [10.448, 2.223, 11.366], [6.299, 2.237, 5.624], [8.869, 8.301, 5.238], [3.752, 8.913, 10.809], [10.222, 1.77, 7.545], [10.043, 5.617, 13.157], [6.98, 0.938, 11.509], [6.79, 5.021, 11.744], [7.6, 8.695, 7.524], [8.856, 0.241, 9.589], [2.43, 9.941, 7.149], [0.188, 6.048, 11.69], [5.393, 1.694, 15.346], [0.749, 9.064, 17.066], [1.157, 10.612, 14.82], [5.894, 9.397, 23.806], [5.885, 4.312, 18.248], [0.686, 8.629, 19.513], [2.396, 9.4, 23.808], [7.773, 3.109, 15.271], [7.626, 0.544, 14.443], [2.165, 9.751, 18.618], [5.166, 4.373, 15.891], [4.14, 6.994, 21.804], [0.618, 3.244, 17.539], [9.344, 0.496, 16.43], [4.139, 2.997, 23.38], [9.392, 6.958, 23.765], [0.642, 9.719, 21.995], [2.392, 4.145, 23.817], [5.778, 0.488, 20.056], [5.89, 1.704, 23.751], [4.308, 5.542, 18.193], [2.393, 10.834, 22.274], [0.635, 1.749, 21.795], [5.894, 10.835, 22.278], [4.138, 1.744, 21.794], [1.9, 7.686, 14.775], [9.394, 10.839, 22.281], [9.394, 9.402, 23.812], [9.547, 6.082, 20.205], [4.143, 9.717, 21.989], [7.643, 1.748, 21.798], [4.144, 8.251, 23.384], [9.568, 9.814, 18.345], [7.656, 1.975, 19.666], [0.64, 2.997, 23.385], [1.465, 5.891, 14.179], [5.887, 4.145, 23.807], [9.498, 0.306, 14.276], [7.722, 6.754, 19.49], [9.308, 3.875, 14.162], [7.645, 8.251, 23.385], [5.914, 5.819, 20.176], [5.891, 5.585, 22.284], [2.391, 5.586, 22.29], [4.232, 6.881, 19.58], [7.614, 10.595, 18.269], [0.643, 8.253, 23.39], [9.39, 1.706, 23.755], [3.047, 4.675, 14.015], [0.659, 0.84, 18.259], [2.228, 3.265, 19.893], [9.392, 5.588, 22.291], [7.646, 6.997, 21.802], [1.019, 1.54, 16.356], [6.11, 8.184, 19.252], [5.97, 3.173, 19.933], [7.643, 4.471, 21.998], [7.647, 9.72, 21.992], [2.292, 6.261, 20.125], [2.393, 6.958, 23.761], [5.476, 10.545, 17.16], [2.388, 1.703, 23.746], [0.642, 4.472, 22.003], [5.896, 6.955, 23.755], [7.288, 1.15, 16.376], [2.494, 0.578, 20.086], [4.138, 4.468, 21.992], [7.641, 2.999, 23.384], [9.39, 4.148, 23.817], [0.572, 2.253, 19.755], [9.368, 0.463, 20.094], [0.638, 7.0, 21.807], [0.441, 6.29, 18.075], [3.441, 4.229, 15.664], [9.795, 8.858, 14.525], [0.626, 6.86, 19.809], [8.138, 9.201, 11.81], [7.184, 2.605, 17.74], [3.932, 2.329, 19.9], [0.716, 4.92, 17.124], [0.859, 8.932, 15.335], [7.443, 5.477, 18.052], [3.722, 8.645, 18.75], [9.275, 3.082, 19.762], [-0.067, 5.027, 15.49], [6.094, 3.355, 14.434], [9.587, 0.877, 11.954], [2.801, 0.373, 16.949], [4.401, 2.556, 17.921], [8.671, 8.14, 18.484], [3.859, 7.625, 11.788], [4.206, 1.39, 16.644], [2.282, 5.343, 16.359], [1.696, 6.174, 12.188], [5.985, 9.841, 18.746]]}, "run_times": ["melt and quench of 2 cells with the learned potential PET-MAD, 64 runs (167 atoms): 2,068 to 11,118 s each on 4 vCPUs (AMD EPYC, Intel Xeon).", "r²SCAN relaxation, 128 runs (167 atoms): 99 to 1,210 s each on 16 vCPUs (AMD EPYC, Intel Xeon).", "HSE06 single point, 4 runs (167 atoms): 429 to 736 s each on 16 vCPUs (AMD EPYC)."]}